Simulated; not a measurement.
{"formula": "MgPo", "space_group": "F-43m", "property": "spin–orbit splittings at the band edges", "method": {"name": "r²SCAN with spin–orbit coupling", "program": "dft", "known_error": "In our tests on 11 semiconductors with no atom heavier than tellurium, r²SCAN's split-off energies were typically 5% under the measured ones (in Carrier and Wei, arXiv:cond-mat/0403409), while its gaps are usually too narrow, and its spin splittings have had only one test against measurement (Sakano et al., arXiv:1205.3005)."}, "notes": ["The bands, and so the gap, were made self-consistent with spin–orbit coupling, with no atom moved.", "The remaining notes are on the crystal's structure and ground state.", "Nearly all the compounds of Po from which the hull is built are copies of like elements' compounds, so a missing competing phase is likelier than usual.", "Without spin–orbit coupling, the gap in r²SCAN+rVV10 of a compound of Pb, Bi or Po can be far wider than the real one, as it is in PbTe and Bi₂Te₃.", "With spin–orbit coupling a gap in r²SCAN+rVV10 is usually too narrow, so it needn't be nearer the real one than the gap without."], "values": {"r²SCAN_gap_without_the_coupling_eV": 1.79, "r²SCAN_gap_with_the_coupling_eV": 1.07, "valence_top_at": "Γ", "conduction_bottom_at": "Γ", "valence_split_off_energy_eV": 2.58, "valence_spin_splitting_meV": 0, "conduction_spin_splitting_meV": 0, "conduction_spin_splitting_coefficient_α_eV_Å": "under 0.05"}, "structure": {"cell": {"a": 6.626}, "sites": [["Mg", "4a", 0, 0, 0], ["Po", "4c", 0.25, 0.25, 0.25]], "relaxed_in": "r²SCAN+rVV10", "starting_structure": "a guess, made by putting other elements into another crystal's structure, with its cell estimated from like compounds, by learned potentials and a fit to DFT's volumes"}, "ground_state": {"method": "r²SCAN+rVV10", "program": "dft", "energy_above_hull_meV_per_atom": 0, "magnetic_order": "none"}, "notes_on_the_results": {"notes": ["Without the coupling, the valence edge at Γ is a threefold level. With it, the edge there is fourfold, counting spins, and a twofold level lies 2.58 eV lower, which is the split-off energy.", "Without the coupling, the conduction edge isn't a threefold level that lies clear of the other bands, so it gets no split-off energy.", "Spins at the valence edge: the band's two branches lie within 1 meV of each other. At Γ the level is fourfold, or nearly, so no one linear coefficient describes it.", "Spins at the conduction edge: the band's two branches lie within 1 meV of each other. Near Γ they have no splitting that is linear in k, or one with a coefficient under 0.05 eV Å."]}, "run_times": {"this_property": ["r²SCAN single point, 2 runs (2 atoms): 1 s (5×5×5 k-mesh) and 3 s (8×8×8 k-mesh) on 4 vCPUs.", "r²SCAN single point with band energies, 2 runs (2 atoms, 5×5×5 k-mesh): 2 s (bands at 2 k-points) and 4 s (bands at 47 k-points) on 4 vCPUs.", "r²SCAN+SOC single point with band energies (2 atoms, 5×5×5 k-mesh, with a search for the band edges over many further k-points): 25 s on 4 vCPUs (Intel Xeon).", "Together these used 2.3 vCPU-minutes."]}}